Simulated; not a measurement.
{"formula": "Cs2HfF6", "space_group": "P-3m1", "property": "the optical frequencies, with the atoms that move in each", "method": {"name": "lattice dynamics at Γ, starting from the crystal as relaxed in PBE+D3", "program": "our DFT code", "run_in": "PBE+D3", "as_run": ["Our DFT code calculated the vibrations at Γ by perturbation theory in PBE+D3, for the relaxed crystal."], "in_general": "The harmonic frequencies at the zone centre of the primitive cell are calculated in the ground state's own method and magnetic order, for a metal or an insulator. They leave out the longitudinal shift, anharmonicity and the rest of the zone, so they can't show that a crystal is stable. Against 15 or more crystals' measurements, r²SCAN's and HSE06's highest frequency was typically 2 or 3% off, more if soft. Our DFT code gives the force constants, or VASP the forces on displaced atoms, from which our own scripts take them. The scripts impose the crystal's symmetry and the acoustic sum rule, and find the modes."}, "notes": ["Our DFT code calculated the vibrations at Γ by perturbation theory in PBE+D3, for the relaxed crystal."], "values": {"lowest_optical_vibration_at_Γ_in_cm⁻¹": 51, "highest_vibration_at_Γ_without_the_longitudinal_shift_in_cm⁻¹": 560}, "structure": {"cell": {"a": 6.434, "c": 5.063}, "sites": [["Cs", "2d", "1/3", "2/3", 0.3063], ["Hf", "1a", 0, 0, 0], ["F", "6i", 0.1512, 0.8488, 0.7794]], "relaxed_in": "PBE+D3", "starting_structure": "a measured one from the Crystallography Open Database"}, "notes_on_the_results": {"notes": ["Optical vibrations at Γ in cm⁻¹, each with the element that has the largest share of its kinetic energy: 51 (100% Cs), 56 (52% Cs), 58 (100% F), 62 (×2, 51% Cs), 70 (×2, 51% F), 70 (×2, 52% Cs), 132 (×2, 100% F), 147 (100% F), 161 (74% F), 194 (×2, 72% F), 229 (×2, 100% F), 240 (100% F), 446 (86% F), 451 (×2, 84% F), 456 (×2, 100% F), 560 (100% F). In a polar crystal these are the transverse frequencies.", "Each element's frequency in cm⁻¹, if one of its atoms moved in every primitive cell, all in step, with the other atoms held, as a root mean square over sites and directions: Cs 55, Hf 203 and F 293. The root mean square of all the frequencies at Γ, with the three acoustic ones as zero, is 250 cm⁻¹."]}, "run_times": {"this_calculation": ["Our DFT code, PBE+D3 DFPT Γ-point phonons with their ground state (9 atoms, 60 k-points): 26 s on 4 vCPUs (AMD EPYC)."]}}